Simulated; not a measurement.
{"formula": "Na2HTeSO5F3", "space_group": "P2_1/c", "property": "spin–orbit splittings at the band edges", "method": {"name": "r²SCAN with spin–orbit coupling", "program": "dft", "known_error": "In our tests on 11 semiconductors with no atom heavier than tellurium, r²SCAN's split-off energies were typically 5% under the measured ones (in Carrier and Wei, arXiv:cond-mat/0403409), while its gaps are usually too narrow, and its spin splittings have had only one test against measurement (Sakano et al., arXiv:1205.3005)."}, "notes": ["The bands, and so the gap, were made self-consistent with spin–orbit coupling, with no atom moved.", "The crystal has an inversion, which with time reversal keeps every level twofold, so no band's spins are split.", "Coordinates of k are in the reciprocal axes of the conventional cell.", "The remaining notes are on the crystal's structure and ground state.", "The gap in r²SCAN is typically 20 to 30% too narrow, by our tests."], "structure": {"cell": {"a": 8.102, "b": 7.584, "c": 10.657, "beta": 88.85}, "sites": [["Na", "4e", 0.0722, -0.018, 0.2468], ["Na", "4e", 0.268, 0.7036, 0.0275], ["H", "4e", 0.4398, 0.13, 0.0764], ["Te", "4e", 0.3994, 0.0583, 0.786], ["S", "4e", 0.1339, 0.2387, 0.4957], ["O", "4e", -0.0071, 0.1906, 0.9277], ["O", "4e", 0.1046, 0.2631, 0.1322], ["O", "4e", 0.1799, 0.0642, 0.4468], ["O", "4e", 0.2801, 0.1344, 0.9742], ["O", "4e", 0.4506, 0.644, 0.3853], ["F", "4e", 0.199, 0.5826, 0.258], ["F", "4e", 0.3554, 0.6, 0.6831], ["F", "4e", 0.477, 0.5644, 0.1351]], "relaxed_in": "r²SCAN", "starting_structure": "a calculated one from the Materials Project"}, "values": {"r²SCAN_gap_without_the_coupling_eV": 4.53, "r²SCAN_gap_with_the_coupling_eV": 4.45, "valence_top_at": "near k = (0.17, 0, −0.17)", "conduction_bottom_at": "Γ", "valence_spin_splitting_meV": 0, "valence_spin_splitting_coefficient_α_eV_Å": 0, "conduction_spin_splitting_meV": 0, "conduction_spin_splitting_coefficient_α_eV_Å": 0}, "ground_state": {"method": "r²SCAN", "program": "dft", "energy_above_hull_meV_per_atom": 4, "magnetic_order": "none"}, "notes_on_the_results": {"notes": ["Without the coupling, neither edge is a threefold level that lies clear of the other bands, so no split-off energy is given."]}, "run_times": {"this_property": ["r²SCAN+SOC single point with band energies (52 atoms, 18 k-points, with a search for the band edges over many further k-points): 53 s on 16 vCPUs (AMD EPYC)."]}}